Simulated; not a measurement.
{"material": "amorphous SiO₂/largely crystalline HfO₂ with an oxide layer of Mo, at 10.9×10¹⁴ cations/cm²", "family": "thinner and thicker dipole layers between amorphous silica and largely crystalline hafnia", "design": {"dopant": "Mo", "codopant": null, "share": 50, "cations": 12}, "added_cations_1e14_per_cm2": {"Mo": 10.88}, "method": "Learned potentials made this structure. NEP89 quenched the two films, and PET-MAD relaxed them, and then, with every mass set to 25 u, melted the middle of the stack at 5000 K, held it at 3200 K for 4.5 ps, cooled it to 1400 K in 9 ps and then to 100 K, and relaxed it. r²SCAN at 500 eV (PAW, Γ point, dipole correction) then relaxed it for up to 12 steps, towards 0.12 eV/Å. Atoms tagged 0 stayed where the potentials put them, and those tagged 2 moved as one body. The undoped stacks' and crystalline oxides' values were calculated beforehand in the DFT code, with the same PAW files. A threshold shift is the vacuum step of a blank, which is the same stack with a layer of HfO₂, less this stack's. The blank's layer has as many cations as this one. What HSE06 adds to the blank is taken from a blank with eight. No cell was tested for whether bonds still join the silica to the hafnia.", "check_against_measurements": "At this dose the method failed its check. With La, Al and Y, mean shifts from the blank were 0.37 V off, where predicting no shift gives 0.29, though the three came out in the measured order. From the stack with no layer, which wasn't the check's zero, they were 0.20 V off. The measured values were interpolated or scaled from other doses, and the other elements and quantities are unchecked at this one. No measured shift was compared for Mo.", "limits": "There is no silicon channel, gate metal or fixed charge, and the layer was put at the interface by hand. The potentials have no explicit long-range electrostatics. PET-MAD's energies favour large dipoles more than r²SCAN's do, so it probably exaggerates differences between layers. The slab's free faces can set its gap. The melt's height is fixed by an assumed volume for each oxide, which the added thickness mostly repeats.", "note": "This is one small glass. Its step scatters from glass to glass by 0.6 to 1.2 V, depending on the layer, so only the mean of many is a prediction. A state's shares are as the DFT code divides it among the atoms, and another division would give other shares.", "zero_of_the_shifts": "The blank only adds HfO₂ to HfO₂, which should shift nothing, yet its vacuum step lies 0.41 ± 0.05 V from that of the stack with no layer, for an unknown cause. So the zero of these shifts is unsure by about that much, and those from the blank were mostly more negative than the measured ones.", "threshold_shift_of_all_cells_V": {"mean": -0.455, "standard_error": 0.092, "cells": 126, "mean_from_the_stack_with_no_layer": -0.041}, "r2SCAN": {"vacuum_step_hafnia_less_silica_eV": -1.855, "slab_gap_eV": 1.798, "highest_filled_state_shares": {"Si": 0.02, "O": 0.97, "Hf": 0.0, "Mo": 0.01}, "lowest_empty_state_shares": {"Si": 0.0, "O": 0.36, "Hf": 0.04, "Mo": 0.61}, "threshold_shift_V": -0.395, "largest_force_left_eV_per_angstrom": 0.09, "dopants": {"Mo": {"effective_coordination_number": 4.32, "oxygen_bond_angstrom": 1.815, "share_of_its_oxygens_on_Si": 0.16, "share_of_its_oxygens_on_Hf": 0.45}}, "Si_O_Si_bridges": 44, "oxygens_on_one_Si": 8, "O_O_bonds": 0}, "structure_from_the_learned_potentials": {"cell_angstrom": [10.5, 10.5, 33.0], "elements": "Si O O O O Si Si O O O Si O Si O O Si Si O Si Si O O O O O O O Si O O Si O O O O O O O Si O Si Si O O Si O Si O O O O Si O O O O Si O O O Si O O Si O O Si O O Si Si Si O Hf Hf O O O O O O O O Hf O Hf O O O O O Hf O Hf O Hf O O O O O Hf Hf O O Hf Hf O O O O O Hf Hf O O O O Hf Hf O O O O Hf Hf O O O O Hf Hf O O Hf Hf O Hf Hf O O O Hf O O O O O O Mo O Mo O O O O O O Mo O O O O O O Mo O Mo Mo Mo O Mo Mo O O O Mo O O Mo O O O O O Mo O O O O O O", "tags": "000001011011011100101010101100101100001101100101011011011110000110100100221222121111112221212121122121112212111222111122122112111222222112212211111111111111111111111111111111111111111111111111", "positions_angstrom": [[2.89, 8.423, 5.886], [7.888, 6.806, 6.234], [8.286, 2.009, 7.213], [9.665, 8.575, 5.738], [4.387, 8.602, 5.311], [9.746, 6.623, 15.399], [6.776, 9.222, 8.768], [4.226, 3.396, 9.936], [0.444, 4.647, 12.677], [8.072, 8.752, 7.904], [9.891, 9.077, 13.641], [2.117, 4.974, 10.663], [1.938, 3.24, 6.953], [7.026, 10.19, 9.969], [6.802, 5.292, 18.442], [8.14, 5.592, 9.843], [1.843, 8.073, 8.427], [3.144, 2.26, 6.474], [9.467, 7.72, 11.273], [1.388, 6.0, 6.428], [6.356, 2.029, 10.606], [4.971, 0.527, 5.721], [0.76, 9.251, 12.68], [1.742, 9.541, 5.529], [8.854, 4.552, 10.833], [8.966, 5.626, 8.423], [8.306, 7.068, 10.446], [9.795, 3.797, 11.922], [0.643, 9.047, 7.886], [0.4, 2.81, 6.649], [10.364, 1.381, 10.33], [2.182, 4.626, 6.19], [4.022, 5.778, 9.09], [8.784, 3.345, 13.125], [7.006, 9.18, 5.476], [5.868, 2.868, 6.165], [1.496, 6.551, 7.959], [10.315, 5.756, 6.13], [0.963, 9.375, 11.008], [6.537, 5.454, 9.927], [8.16, 8.385, 6.309], [7.319, 0.809, 11.107], [9.054, 10.383, 14.165], [10.125, 0.452, 6.258], [8.85, 5.644, 6.799], [1.131, 0.446, 10.734], [0.329, 9.528, 6.348], [9.99, 8.997, 10.435], [4.987, 1.571, 8.225], [0.183, 2.786, 11.032], [0.304, 6.797, 11.387], [9.874, 1.693, 7.23], [8.899, 1.082, 10.948], [5.923, 7.902, 9.432], [2.157, 7.042, 5.451], [4.128, 4.373, 13.943], [5.301, 6.498, 9.907], [2.514, 6.292, 12.868], [6.836, 9.128, 15.0], [5.635, 9.435, 7.641], [4.702, 1.822, 6.632], [6.578, 3.609, 8.527], [3.113, 8.473, 7.503], [1.379, 5.7, 11.899], [5.292, 3.454, 17.307], [1.97, 3.516, 8.538], [3.062, 4.441, 9.488], [10.328, 1.296, 8.715], [8.047, 4.34, 6.335], [5.534, 2.642, 9.361], [7.188, 3.207, 7.057], [5.518, 9.542, 6.027], [3.465, 2.13, 25.862], [10.464, 0.66, 27.255], [10.088, 2.325, 19.136], [6.96, 2.129, 25.866], [5.209, 4.617, 27.631], [5.215, 7.058, 27.682], [2.15, 3.001, 24.087], [5.216, 9.866, 27.628], [0.704, 5.95, 15.758], [2.519, 1.771, 18.235], [8.863, 5.838, 23.042], [3.41, 7.651, 23.413], [4.899, 0.422, 17.663], [10.345, 2.219, 22.38], [10.461, 4.658, 25.674], [10.459, 7.381, 25.869], [10.47, 9.909, 25.67], [8.621, 3.09, 23.919], [1.717, 9.864, 27.625], [3.068, 2.703, 20.133], [3.462, 4.658, 25.676], [3.12, 1.135, 23.815], [10.462, 2.132, 25.868], [5.736, 2.191, 21.957], [0.04, 7.81, 22.511], [3.462, 7.379, 25.872], [8.71, 4.617, 27.63], [3.218, 4.531, 21.271], [6.967, 7.377, 25.863], [6.532, 1.947, 17.94], [7.396, 4.541, 23.52], [6.75, 3.846, 21.844], [1.716, 1.805, 27.678], [3.465, 0.659, 27.253], [2.6, 5.951, 19.954], [8.708, 7.062, 27.689], [4.549, 6.064, 23.417], [5.24, 8.566, 23.984], [1.766, 8.628, 24.138], [3.468, 9.904, 25.671], [6.963, 5.911, 27.258], [8.711, 3.247, 26.157], [9.031, 2.307, 20.866], [3.139, 8.932, 18.906], [1.045, 2.383, 20.656], [9.561, 0.228, 22.183], [6.961, 0.662, 27.257], [8.712, 8.497, 26.154], [3.152, 7.552, 21.297], [1.71, 4.614, 27.63], [8.716, 9.87, 27.622], [5.255, 3.482, 23.936], [10.462, 9.518, 23.541], [1.712, 8.495, 26.154], [4.315, 6.216, 18.876], [1.158, 0.759, 23.341], [3.174, 0.483, 20.109], [5.21, 1.81, 27.684], [5.212, 3.249, 26.156], [5.215, 8.495, 26.155], [1.706, 7.056, 27.684], [6.963, 9.907, 25.673], [10.458, 5.91, 27.26], [6.657, 9.907, 23.624], [3.637, 2.224, 22.18], [1.713, 3.247, 26.154], [3.46, 5.909, 27.261], [3.252, 2.077, 15.41], [8.71, 1.81, 27.684], [6.964, 4.655, 25.675], [3.476, 4.391, 23.329], [7.035, 0.602, 21.983], [0.251, 4.142, 22.68], [0.027, 1.483, 17.224], [8.172, 3.099, 18.42], [6.303, 3.038, 14.003], [5.225, 0.844, 23.718], [1.615, 5.12, 17.11], [5.679, 6.252, 16.278], [4.38, 6.03, 13.201], [7.204, 0.653, 19.321], [8.539, 9.033, 24.045], [1.315, 3.486, 16.126], [8.194, 8.881, 20.667], [8.927, 5.821, 14.286], [1.918, 6.027, 23.416], [4.454, 2.349, 14.1], [4.802, 6.603, 11.474], [1.462, 6.476, 18.285], [0.706, 1.316, 14.515], [5.334, 0.764, 14.486], [7.278, 1.13, 16.204], [10.361, 4.195, 18.066], [0.193, 5.968, 22.55], [3.274, 5.248, 16.618], [3.726, 9.313, 20.774], [1.341, 1.68, 16.014], [7.179, 0.194, 14.576], [0.711, 5.932, 20.862], [7.578, 4.382, 14.181], [8.436, 0.041, 20.543], [5.111, 2.382, 19.998], [3.753, 1.971, 12.631], [7.002, 0.388, 12.616], [8.65, 5.095, 18.152], [8.95, 5.824, 19.613], [3.363, 9.829, 22.482], [3.23, 0.095, 18.046], [8.886, 8.22, 12.686], [2.43, 4.213, 18.859], [5.406, 9.253, 20.733], [6.4, 5.531, 13.447], [10.129, 8.134, 14.958], [5.189, 5.294, 17.559], [9.866, 0.282, 19.45], [4.486, 7.289, 14.279], [7.726, 4.216, 15.901], [1.999, 8.476, 10.033], [2.256, 10.362, 16.577], [9.007, 6.431, 16.886]]}, "structure_after_r2SCAN": {"cell_angstrom": [10.5, 10.5, 33.0], "elements": "Si O O O O Si Si O O O Si O Si O O Si Si O Si Si O O O O O O O Si O O Si O O O O O O O Si O Si Si O O Si O Si O O O O Si O O O O Si O O O Si O O Si O O Si O O Si Si Si O Hf Hf O O O O O O O O Hf O Hf O O O O O Hf O Hf O Hf O O O O O Hf Hf O O Hf Hf O O O O O Hf Hf O O O O Hf Hf O O O O Hf Hf O O O O Hf Hf O O Hf Hf O Hf Hf O O O Hf O O O O O O Mo O Mo O O O O O O Mo O O O O O O Mo O Mo Mo Mo O Mo Mo O O O Mo O O Mo O O O O O Mo O O O O O O", "tags": "000001011011011100101010101100101100001101100101011011011110000110100100221222121111112221212121122121112212111222111122122112111222222112212211111111111111111111111111111111111111111111111111", "positions_angstrom": [[2.89, 8.423, 5.886], [7.888, 6.806, 6.234], [8.286, 2.009, 7.213], [9.665, 8.575, 5.738], [4.387, 8.602, 5.311], [9.926, 6.637, 15.223], [6.776, 9.222, 8.768], [4.244, 3.397, 9.935], [0.559, 4.645, 12.639], [8.072, 8.752, 7.904], [10.026, 9.122, 13.573], [2.178, 5.032, 10.614], [1.938, 3.24, 6.953], [7.076, 10.201, 9.943], [7.024, 5.179, 18.241], [8.179, 5.631, 9.85], [1.843, 8.073, 8.427], [3.144, 2.26, 6.474], [9.533, 7.755, 11.239], [1.388, 6.0, 6.428], [6.397, 2.031, 10.592], [4.971, 0.527, 5.721], [0.891, 9.268, 12.628], [1.742, 9.541, 5.529], [8.908, 4.607, 10.849], [8.966, 5.626, 8.423], [8.35, 7.113, 10.434], [9.899, 3.827, 11.868], [0.643, 9.047, 7.886], [0.4, 2.81, 6.649], [10.422, 1.403, 10.309], [2.182, 4.626, 6.19], [4.076, 5.756, 9.026], [8.916, 3.339, 13.07], [7.006, 9.18, 5.476], [5.868, 2.868, 6.165], [1.496, 6.551, 7.959], [10.315, 5.756, 6.13], [1.047, 9.408, 10.967], [6.582, 5.466, 9.934], [8.16, 8.385, 6.309], [7.386, 0.822, 11.06], [9.241, 10.451, 14.09], [10.125, 0.452, 6.258], [8.85, 5.644, 6.799], [1.199, 0.48, 10.7], [0.329, 9.528, 6.348], [10.067, 9.029, 10.409], [4.987, 1.571, 8.225], [0.256, 2.831, 10.947], [0.35, 6.807, 11.368], [9.874, 1.693, 7.23], [8.961, 1.123, 10.942], [5.949, 7.901, 9.414], [2.157, 7.042, 5.451], [4.263, 4.338, 13.71], [5.334, 6.489, 9.852], [2.585, 6.322, 12.837], [7.044, 9.152, 14.996], [5.635, 9.435, 7.641], [4.702, 1.822, 6.632], [6.578, 3.609, 8.527], [3.113, 8.473, 7.503], [1.452, 5.732, 11.864], [5.454, 3.506, 16.947], [1.97, 3.516, 8.538], [3.093, 4.439, 9.451], [10.328, 1.296, 8.715], [8.047, 4.34, 6.335], [5.547, 2.633, 9.355], [7.188, 3.207, 7.057], [5.518, 9.542, 6.027], [3.746, 2.123, 25.351], [10.745, 0.652, 26.744], [10.467, 2.342, 18.763], [7.241, 2.122, 25.355], [5.49, 4.61, 27.121], [5.496, 7.051, 27.172], [2.406, 2.979, 23.562], [5.497, 9.859, 27.117], [0.9, 5.955, 15.454], [2.586, 1.721, 17.916], [9.156, 5.889, 22.584], [3.712, 7.631, 22.931], [5.089, 0.58, 17.273], [10.733, 2.218, 22.006], [10.742, 4.65, 25.164], [10.74, 7.374, 25.358], [10.751, 9.901, 25.16], [8.898, 3.135, 23.45], [1.998, 9.856, 27.115], [3.391, 2.705, 19.692], [3.743, 4.651, 25.165], [3.443, 1.102, 23.344], [10.743, 2.125, 25.358], [6.063, 2.205, 21.574], [0.381, 7.81, 21.986], [3.744, 7.371, 25.361], [8.991, 4.61, 27.119], [3.541, 4.509, 20.802], [7.248, 7.37, 25.352], [6.748, 2.089, 17.75], [7.694, 4.598, 23.034], [7.07, 3.856, 21.377], [1.998, 1.798, 27.167], [3.746, 0.652, 26.742], [2.856, 5.965, 19.545], [8.99, 7.054, 27.178], [4.849, 6.042, 22.923], [5.53, 8.542, 23.491], [2.071, 8.604, 23.636], [3.75, 9.896, 25.16], [7.244, 5.904, 26.748], [8.992, 3.24, 25.646], [9.422, 2.318, 20.468], [3.534, 8.949, 18.448], [1.427, 2.384, 20.302], [9.893, 0.267, 21.776], [7.243, 0.654, 26.746], [8.993, 8.49, 25.643], [3.442, 7.57, 20.815], [1.991, 4.606, 27.12], [8.998, 9.863, 27.111], [5.534, 3.456, 23.435], [10.76, 9.488, 23.047], [1.993, 8.487, 25.643], [4.591, 6.278, 18.515], [1.496, 0.71, 22.921], [3.609, 0.498, 19.68], [5.491, 1.803, 27.174], [5.493, 3.242, 25.646], [5.497, 8.488, 25.644], [1.987, 7.048, 27.173], [7.244, 9.9, 25.163], [10.739, 5.902, 26.749], [6.97, 9.854, 23.092], [3.961, 2.19, 21.703], [1.994, 3.24, 25.644], [3.741, 5.902, 26.751], [3.429, 2.129, 15.192], [8.992, 1.803, 27.173], [7.245, 4.648, 25.164], [3.751, 4.393, 22.849], [7.394, 0.665, 21.562], [0.519, 4.167, 22.258], [0.157, 1.51, 16.793], [8.487, 3.1, 18.153], [6.449, 3.064, 13.842], [5.543, 0.807, 23.252], [1.942, 5.144, 16.733], [6.067, 6.353, 16.049], [4.457, 6.051, 13.123], [7.508, 0.623, 18.926], [8.831, 8.987, 23.535], [1.545, 3.513, 15.865], [8.538, 8.918, 20.335], [9.053, 5.875, 14.119], [2.223, 6.014, 22.919], [4.658, 2.332, 13.897], [4.83, 6.634, 11.409], [1.798, 6.533, 17.896], [0.936, 1.435, 14.12], [5.495, 0.771, 14.387], [7.488, 1.223, 16.01], [10.622, 4.267, 17.846], [0.469, 5.967, 22.071], [3.576, 5.353, 16.199], [4.091, 9.311, 20.324], [1.53, 1.682, 15.66], [7.362, 0.202, 14.489], [0.972, 5.868, 20.376], [7.706, 4.437, 14.042], [8.776, 0.075, 20.121], [5.483, 2.405, 19.551], [3.997, 1.897, 12.423], [7.116, 0.34, 12.557], [8.902, 5.088, 17.962], [9.132, 5.836, 19.428], [3.648, 9.822, 21.998], [3.462, 0.114, 17.622], [8.98, 8.288, 12.65], [2.741, 4.222, 18.409], [5.769, 9.202, 20.467], [6.495, 5.567, 13.338], [10.274, 8.175, 14.877], [5.49, 5.34, 17.249], [10.227, 0.286, 19.055], [4.571, 7.265, 14.258], [7.862, 4.257, 15.755], [2.06, 8.484, 10.016], [2.454, 10.4, 16.153], [9.228, 6.434, 16.716]]}, "run_times": ["melt and quench of 2 cells with the learned potential PET-MAD, 64 runs (192 atoms): 2,609 to 7,186 s each on 4 vCPUs (AMD EPYC, Intel Xeon).", "r²SCAN relaxation, 127 runs (192 atoms): 134 to 1,825 s each on 16 vCPUs (AMD EPYC, Intel Xeon).", "HSE06 single point, 4 runs (192 atoms): 673 to 874 s each on 16 vCPUs (AMD EPYC)."]}